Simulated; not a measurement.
{"formula": "Ba7Ir(BO3)6", "space_group": "R-3", "property": "electric field gradients and quadrupole couplings", "method": {"name": "r²SCAN", "program": "dft", "known_error": "These runs use the DFT code's usual PAW data, as the ground state did."}, "notes": ["The gradients are for atoms at rest. Vzz is the tensor's principal value of largest size. A coupling is the size of eQVzz/h, for the isotope's tabulated quadrupole moment Q (Stone, IAEA, INDC(NDS)-0833, 2021). A site's number counts its element's sites in the structure's order.", "Spin–orbit coupling is left out, which can move the gradients at and beside Ir. In our tests it moved some heavy elements' by next to nothing, and Bi's in Bi₂Se₃ by over half.", "The gradient at Ir depends on how its open d shell is filled, which spin–orbit coupling, left out here, can change. In our tests on four salts of Fe with nearly degenerate d orbitals, the splittings were mostly 1.6 to 3 times too large.", "The remaining notes are on the crystal's structure and ground state.", "The magnetic orders were compared without spin–orbit coupling, which is strong on Ir, and can change which is lowest.", "r²SCAN can choose the wrong magnetic order, or give one to a crystal that really has none."], "caution": "Some of these results are doubtful; see the notes after them.", "values": {"sites": {"Ba1": {"Vzz_1e21_V_per_m2": -12.8, "asymmetry": 0.25, "isotope": "137Ba", "quadrupole_coupling_size_MHz": 73.3, "highest_NQR_line_MHz": 37.0}, "Ba2": {"Vzz_1e21_V_per_m2": -14.3, "asymmetry": 0.86, "isotope": "137Ba", "quadrupole_coupling_size_MHz": 81.7, "highest_NQR_line_MHz": 45.6}, "Ir": {"Vzz_1e21_V_per_m2": -32.6, "asymmetry": 0.59, "Vzz_axis": "at 77° to its shortest bond (to O)", "isotope": "191Ir", "quadrupole_coupling_size_MHz": 644, "highest_NQR_line_MHz": 340}, "B": {"Vzz_1e21_V_per_m2": 2.63, "asymmetry": 0.3, "isotope": "11B", "quadrupole_coupling_size_MHz": 2.58, "highest_NQR_line_MHz": 1.31}, "O1": {"Vzz_1e21_V_per_m2": -5.61, "asymmetry": 0.46, "isotope": "17O", "quadrupole_coupling_size_MHz": 3.47, "highest_NQR_line_MHz": 1.0}, "O2": {"Vzz_1e21_V_per_m2": 10.1, "asymmetry": 0.52, "isotope": "17O", "quadrupole_coupling_size_MHz": 6.25, "highest_NQR_line_MHz": 1.79}, "O3": {"Vzz_1e21_V_per_m2": -6.2, "asymmetry": 0.58, "isotope": "17O", "quadrupole_coupling_size_MHz": 3.84, "highest_NQR_line_MHz": 1.09}}}, "structure": {"cell": {"a": 13.067, "c": 9.532}, "sites": [["Ba", "3a", 0, 0, 0], ["Ba", "18f", 0.0361, 0.4679, 0.3002], ["Ir", "3b", 0, 0, 0.5], ["B", "18f", 0.0569, 0.1887, 0.2544], ["O", "18f", 0.0084, 0.2534, 0.2052], ["O", "18f", 0.03, 0.1478, 0.3949], ["O", "18f", 0.0354, 0.8659, 0.1785]], "relaxed_in": "r²SCAN", "starting_structure": "a guess, made by putting other elements into another crystal's structure, and relaxing or resizing it with learned potentials"}, "ground_state": {"method": "r²SCAN", "program": "dft", "energy_above_hull_meV_per_atom": 2, "magnetic_order": "ferromagnetic", "kind_of_order_is_decided_in_this_method": false}, "notes_on_the_results": {"notes": ["By Löwdin's projections in the DFT code, Ir's d orbitals hold 7.00 electrons, and dxy + dx²−y² − (dxz + dyz)/2 − dz² is −0.67, with z along the axis of Vzz. These counts move charge from anions to cations, so they compare only between sites with like neighbours, and to about 0.03 electron. A positive imbalance makes Vzz more positive, but uneven p orbitals, which aren't counted, often outweigh it.", "The gradient at Ir is less sure than the known error says.", "The gradients are those of the magnetic state, whose order, uneven filling of the orbitals or slight distortion can give a site a gradient or an asymmetry that the structure's symmetry forbids. Where it makes a site's atoms differ, the largest is given. Vzz runs from −14.3 to −13.7 at Ba2, from +9.3 to +10.1 at O2 and from −6.20 to −6.00 at O3. An NQR line leaves out the hyperfine field of that order, which would split it.", "Where the asymmetry is near 1, Vzz's sign and axis say little.", "The remaining notes are on the crystal's structure and ground state.", "The magnetic order is undecided, since the lowest states are too close to rank with confidence. The spins lie 8.1 Å or more apart and hardly couple, so they would be paramagnetic at all but the lowest temperatures.", "A distortion to a lower symmetry strains the crystal by up to 0.7% and shifts atoms by up to 0.06 Å, which is averaged out in the structure that is given.", "Without a U, the gap in r²SCAN of a compound with moments on an open d shell can be several times too narrow.", "We don't give the band gap with spin–orbit coupling, which is in doubt."]}, "run_times": {"this_property": ["r²SCAN single point with electric field gradients (32 atoms, 96 k-points, spin-polarised): 2.7 min on 16 vCPUs (Intel Xeon).", "r²SCAN single point (32 atoms, 96 k-points, spin-polarised): 1.7 min on 16 vCPUs (AMD EPYC).", "Together these used 71 vCPU-minutes."]}}